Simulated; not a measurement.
{"formula": "Ti6MnSb2", "space_group": "P-62m", "property": "relaxed structure and formation energy", "method": {"name": "r²SCAN", "program": "dft", "known_error": "On magnetic metals in our tests, it missed measured formation enthalpies by 0.08 eV per atom and volumes by 2% on average. Its competing phases and elements may have used any of our builds. Put on one zero, their energies agreed within 0.13 meV per atom in nine of ten, but about one magnetic run in fifty ended in another state."}, "notes": ["A learned potential took the relaxation's first steps, and DFT finished it. No distortion of lower symmetry was looked for, except any that an order of spins or orbitals brings, so the crystal may be unstable against one.", "The values with spin–orbit coupling rest on a further run, with no atom moved and the spins started along c. All the others leave it out.", "The hull is built from a list of measured and predicted phases of these elements, in the same method. Most of those were relaxed by a learned potential and then loosely by DFT, which in a few left the potential's cell as it was.", "In our tests the cohesive energies of 22 transition metals missed by 0.4 eV per atom on average, and a compound carries its elements' errors in proportion.", "The states at the Fermi level are averaged over about 0.1 eV.", "A label such as Ti1 counts that element's sites, in the structure's order.", "The formation energy is relative to ω-Ti (lower in r²SCAN than its usual form), antiferromagnetic δ-Mn (lower in r²SCAN than its usual form) and rhombohedral Sb.", "Our list of phases has no other structure of this formula, so none was compared.", "r²SCAN can give a metal moments that are too large, or that the real one lacks, and can choose the wrong order."], "caution": "Some of these results are doubtful; see the notes after them.", "values": {"formation_energy_eV_per_atom": -0.377, "energy_above_hull_meV_per_atom": 34, "cohesive_energy_eV_per_atom": 4.42, "band_gap_eV": 0.0, "states_at_fermi_level_per_eV_per_atom": 0.7, "unenhanced_sommerfeld_coefficient_mJ_per_K2_per_mol_of_atoms": 1.65, "density_g_per_cm3": 6.11, "volume_Å3_per_atom": 17.7, "magnetic_order": "antiferromagnetic", "kind_of_order_is_decided_in_this_method": true, "net_moment_μB_per_formula_unit": 0.0, "formation_energy_with_spin_orbit_eV_per_atom": -0.376, "band_gap_with_spin_orbit_eV": 0.0, "states_at_fermi_level_with_spin_orbit_per_eV_per_atom": 0.7, "dimensions_of_bonding": 3, "is_polar": false, "nearest_neighbours_Å": {"Ti–Mn": 2.46, "Ti–Sb": 2.83}, "neighbours": {"Ti1": "1 Mn at 2.83 Å, 4 Sb at 2.84 Å and 8 Ti (4 at 3.03, 2 at 3.21 and 2 at 3.48 Å)", "Ti2": "2 Mn at 2.46 Å (90° apart), 2 Sb at 2.83 Å and 10 Ti at 3.01 to 3.48 Å", "Mn": "9 Ti (6 at 2.46 and 3 at 2.83 Å)", "Sb": "9 Ti (3 at 2.83 and 6 at 2.84 Å)"}, "shortest_distances_of_other_pairs_Å": {"Mn–Mn": 3.48, "Sb–Sb": 3.48}, "lowest_mixture_of_other_formulas": [{"formula": "Ti3Sb", "space_group": "Pm-3n", "share_of_atoms": 0.518, "formation_energy_eV_per_atom": -0.444, "structure_is_from": "the Materials Project"}, {"formula": "Ti10MnSb5", "space_group": "I422", "share_of_atoms": 0.296, "formation_energy_eV_per_atom": -0.531, "structure_is_by_analogy": true}, {"formula": "TiMn", "space_group": "Pm-3m", "share_of_atoms": 0.185, "formation_energy_eV_per_atom": -0.124, "structure_is_by_analogy": true}], "energy_above_that_mixture_meV_per_atom": 34}, "structure": {"cell": {"a": 7.27, "c": 3.48}, "sites": [["Ti", "3f", 0.3899, 0, 0], ["Ti", "3g", 0.7606, 0, 0.5], ["Mn", "1a", 0, 0, 0], ["Sb", "2d", "1/3", "2/3", 0.5]], "relaxed_in": "r²SCAN", "before_relaxation": {"source": "a calculated one from the Open Quantum Materials Database", "space_group": "P-62m", "cell": {"a": 7.351, "c": 3.357}, "sites": [["Ti", "3f", 0.3807, 0, 0], ["Ti", "3g", 0.7609, 0, 0.5], ["Mn", "1a", 0, 0, 0], ["Sb", "2d", "1/3", "2/3", 0.5]]}}, "notes_on_the_results": {"notes": ["The relaxed crystal is itself among the listed phases, one from OQMD.", "In its magnetic order, a distortion shifts atoms by up to 0.01 Å, which is averaged out in the structure that is given."]}, "run_times": {"relaxation_and_ground_state": ["The learned potential PET-OMat, first guess at the structure, which DFT may not use (9 atoms): 10 s on 4 vCPUs (Intel Xeon).", "r²SCAN single point, 12 runs (9 atoms): from 15 s (112 k-points, spin-polarised) to 48 s (672 k-points, spin-polarised) on 4 vCPUs (AMD EPYC), summing to 6.0 min.", "r²SCAN single point, 11 runs (spin-polarised): from 21 s (18 atoms, 162 k-points, light settings) to 2.9 min (36 atoms, 144 k-points, light settings) on 16 vCPUs (AMD EPYC), summing to 9.6 min.", "r²SCAN relaxation, 2 runs (spin-polarised): 36 s (9 atoms, 275 k-points, 11 steps) and 47 s (18 atoms, 165 k-points, 6 steps) on 16 vCPUs (AMD EPYC).", "r²SCAN single point with band energies (18 atoms, 336 k-points, bands at 150 k-points, spin-polarised): 1.7 min on 16 vCPUs (AMD EPYC).", "r²SCAN single point with density of states (18 atoms, 72 k-points, 576-point k-mesh for the density of states, spin-polarised): 47 s on 16 vCPUs (AMD EPYC).", "r²SCAN+SOC single point with density of states (18 atoms, 72 k-points, 576-point k-mesh for the density of states): 2.1 min on 16 vCPUs (AMD EPYC).", "Together these used 4.6 vCPU-hours."]}}